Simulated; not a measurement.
{"material": "A free film of polar orthorhombic (Pca2₁) HfO2 with (111) faces, 8 layers of cations thick, with its lattice free, bare", "series": ["A free film of polar orthorhombic (Pca2₁) HfO2 with (111) faces, 8 layers of cations thick, bare. What changes is the strain.", "A free film of polar orthorhombic (Pca2₁) HfO2 with (111) faces, with its lattice free, bare. What changes is the thickness.", "A free film of HfO2 with faces that come from the fluorite cube's {111}, 8 layers of cations thick, with its lattice free, bare. What changes is the phase and its face.", "A free film of a compound in the phase polar orthorhombic (Pca2₁) with (111) faces, 8 layers of cations thick, with its lattice free, bare. What changes is the compound."], "method": "Plane-wave PAW DFT in VASP 6.6.1, with static nuclei and a 600 eV cutoff, on a neutral periodic film of Hf32O64 with 14 Å of vacuum and a dipole correction. It was cut from the crystal's r²SCAN+rVV10 structure (indexed on a cell of 5.225, 5.015 and 5.038 Å at 90.0°, 90.0° and 90.0°), with a face of 7.108 × 7.242 Å at 60.8°. Energies are on a 1×2 k-mesh that is shifted off Γ. Levels are on a 2×2 one with Γ, which can miss a band's edge, and so are HSE06's energies, as differences from r²SCAN+rVV10's. One-shot HSE06 is HSE06's energy and levels on r²SCAN+rVV10's orbitals, without self-consistency. There is no vibrational energy, substrate or electrode. It began as the film that was found at that lattice with the help of the learned potential PET-MAD, whose search is in its own record, and r²SCAN+rVV10 then relaxed its atoms and its face's cell, with steps from PET-MAD. Areas are those before that, and its bonds are compared with the crystal's with that strain undone. Every atom was free, with no symmetry. The other functionals' values are single points on that structure and on its crystal's. By our own marks, a film keeps its phase if at most a twentieth of its middle layers' bonds break, as few are new, and as vectors they lie within 0.35 Å of the crystal's on average. A bond that moves by over 1.2 Å counts as broken.", "known_errors": ["r²SCAN+rVV10's bare surface energies, as means over Wulff shapes, against 17 measured on oxides, nearly all by calorimetry on powders: 28% off on average (our mark is 25%), and 7 are too large in size; the changes between them are 79% off (mark 50%), and 37 of 49 go the right way. This missed our marks. The measurements disagree too: monoclinic ZrO2 has 3.45 J/m² by its heat of solution (Radha et al., 2009), and 1.93 by that of adsorbing water (Drazin and Castro, 2015).", "r²SCAN+rVV10's shifts of the outer atoms, against 18 from diffraction on TiO2, Al2O3, MgO and ZnO: 64% off on average (our mark is 40%), and 12 are too large in size; 16 of 18 have the right sign. This missed our marks.", "The crystals' ionisation energies in HSE06, one-shot or self-consistent, against 9 from photoemission on oxides and GaN: 7% off on average (our mark is 10%), and 3 are too large in size; the changes between them are 71% off (mark 50%), and 24 of 27 go the right way. This missed our marks.", "A search with twice the effort, from another seed, found a lower form, by over 0.02 J/m², in 0 of 40 bare films that keep their phase. The largest gain was 0.00 J/m², or 0% of their mean surface energy.", "The records give the forms so found, but a film with no such start may have missed as much.", "In PBEsol, Quantum ESPRESSO's energies for each area differ from VASP's by 1.1% on average, in 82 of our bare films.", "On average over the 348 of our bare HfO2 films that had both, one-shot HSE06 differs from self-consistent HSE06 by 0.3% in the energy for each area, +0.05 eV (+0.6%) in the ionisation energy and +0.13 eV (+2.5%) in the gap.", "Another code, our DFT code, with its own PAW files, puts the polar, antipolar and tetragonal crystals' r²SCAN+rVV10 energies over the monoclinic's within 2.1 meV per cation of VASP's, and within 3.5%."], "doubts": ["Some of these results are doubtful; see the notes after them."], "thickness_at_the_crystal's_density_nm": 2.35, "r²SCAN+rVV10_phase": "Of the 137 bonds that its middle has as cut, it has broken 0, and it has made 0 new. As vectors they lie 0.11 Å from the crystal's. The coordination there is 6.6. So it keeps its phase.", "energies": {"about": "The film's energy over that of its crystal, for the area of its two faces, so it's their mean.", "excess_energy_J_per_m2": {"r²SCAN+rVV10": 1.866, "r²SCAN": 1.607, "PBEsol": 1.519, "LDA": 1.735, "one-shot HSE06": 1.445, "spread_as_percent_of_the_main_value": 23}, "the_compound's_usual_phase": "monoclinic (P2₁/c)", "the_film's_energy_over_that_phase's_crystal_meV_per_cation": {"r²SCAN+rVV10": 371.8, "r²SCAN": 343.3, "PBEsol": 326.2, "LDA": 352.6, "one-shot HSE06": 325.0}, "its_own_crystal's_part_of_that_meV_per_cation": {"r²SCAN+rVV10": 44.8, "r²SCAN": 61.7, "PBEsol": 60.0, "LDA": 48.6, "one-shot HSE06": 71.9}}, "r²SCAN+rVV10_stress": {"principal_strains_percent": [-0.44, -0.73], "energy_gained_by_freeing_the_lattice_meV_per_cation": 2.6}, "r²SCAN+rVV10_polarisation": {"the_crystal's_bound_charge_by_formal_charges": "0.91 e on each face of the cell (33 μC/cm²), positive on the bottom", "cations'_mean_shift_against_the_anions_along_x_y_and_the_normal_A": {"in_the_crystal": [0.204, -0.114, -0.168], "in_the_film's_middle": [0.199, -0.098, -0.063]}, "about_that_shift": "The film's is the crystal's, plus the mean change in each middle cation's offset from the centre of the 8 anions that are its nearest in the unstrained crystal.", "that_shift_in_the_middle_along_the_crystal's_as_percent_of_it": 75}, "levels_eV": {"the_top's_vacuum_over_the_bottom's": {"r²SCAN+rVV10": 3.83, "r²SCAN": 3.83, "PBEsol": 3.48, "LDA": 3.46}, "about_the_edges": "Against the vacuum beside each face. The film's own edges are its last filled and first empty levels, wherever in the film they lie. The crystal's edges are those of the bulk, placed by the mean potential at the middle layers' cations, so they leave out surface states and confinement.", "the_film's_own_edges": {"r²SCAN+rVV10": {"top": {"ionisation_energy": 7.31, "electron_affinity": 5.98}, "bottom": {"ionisation_energy": 3.48, "electron_affinity": 2.16}, "gap": 1.32}, "one-shot HSE06": {"top": {"ionisation_energy": 8.05, "electron_affinity": 5.56}, "bottom": {"ionisation_energy": 4.22, "electron_affinity": 1.73}, "gap": 2.49}}, "the_crystal's_edges": {"r²SCAN+rVV10": {"top": {"ionisation_energy": 9.3, "electron_affinity": 4.32}, "bottom": {"ionisation_energy": 5.47, "electron_affinity": 0.5}, "gap": 4.98}, "one-shot HSE06": {"top": {"ionisation_energy": 10.05, "electron_affinity": 3.82}, "bottom": {"ionisation_energy": 6.22, "electron_affinity": -0.01}, "gap": 6.23}}}, "r²SCAN+rVV10_structure": {"about": "Coordinations are Hoppe's effective ones, with their weighted bond lengths. An anion's charge is Bader's, with its hydrogens'. A face's anions are those down to 1.2 Å under its outer layer of cations.", "space_group_within_0.05_A": "P1", "its_cut_leaves_two_like_faces": false, "the_crystal": {"coordination": 6.8, "bond_A": 2.131, "bader_charge_e": 2.67, "anions": ["4 O on 3 cations at 2.10 Å, -1.32 e", "4 O on 4 cations at 2.17 Å, -1.34 e"]}, "layers_of_cations_from_the_top": {"coordination": [5.7, 6.7, 6.6, 6.6, 6.6, 6.6, 6.7, 5.7], "bond_A": [2.102, 2.12, 2.118, 2.119, 2.119, 2.12, 2.118, 2.105], "bader_charge_e": [2.64, 2.66, 2.66, 2.66, 2.66, 2.66, 2.66, 2.63]}, "spacings_between_them_A": [2.962, 2.976, 2.975, 2.976, 2.976, 2.975, 2.962], "their_changes_from_the_crystal's_percent": [0.8, 1.3, 1.2, 1.3, 1.3, 1.2, 0.8], "each_face's_anions_and_any_foreign_ones_inside": {"top": ["2 O on 2 cations at 1.98 Å, -1.25 e", "4 O on 3 cations at 2.12 Å, -1.33 e", "2 O on 4 cations at 2.18 Å, -1.33 e"], "bottom": ["1 O on 2 cations at 2.01 Å, -1.29 e", "5 O on 3 cations at 2.16 Å, -1.34 e", "2 O on 4 cations at 2.17 Å, -1.34 e"]}, "cell_A": [[7.077, 0.004, 0.0], [3.526, 6.276, 0.0], [0.0, 0.0, 36.9]], "fractional_positions": {"O": "0.2719 0.2181 0.8107; 0.7623 0.8979 0.8042; 0.3277 0.8041 0.7995; 0.8090 0.2789 0.7983; 0.1580 0.5928 0.7802; 0.6861 0.6252 0.7627; 0.1377 0.1233 0.7529; 0.5356 0.2120 0.7528; 0.9470 0.8965 0.7309; 0.4185 0.5878 0.7229; 0.0079 0.4842 0.7196; 0.4847 0.9423 0.7167; 0.8202 0.2822 0.6993; 0.3482 0.3060 0.6816; 0.8072 0.8094 0.6742; 0.1940 0.8954 0.6718; 0.6050 0.5840 0.6504; 0.0775 0.2751 0.6417; 0.6658 0.1716 0.6383; 0.1478 0.6241 0.6366; 0.4818 0.9663 0.6193; 0.0091 0.9871 0.6012; 0.4635 0.4963 0.5931; 0.8544 0.5839 0.5912; 0.2656 0.2677 0.5694; 0.7356 0.9620 0.5613; 0.3265 0.8574 0.5580; 0.8080 0.3104 0.5564; 0.1417 0.6519 0.5385; 0.6689 0.6728 0.5205; 0.1230 0.1814 0.5125; 0.5146 0.2694 0.5105; 0.9247 0.9534 0.4890; 0.3954 0.6480 0.4806; 0.9861 0.5429 0.4773; 0.4679 0.9959 0.4756; 0.8013 0.3376 0.4579; 0.3286 0.3585 0.4399; 0.7828 0.8666 0.4319; 0.1743 0.9549 0.4299; 0.5846 0.6387 0.4082; 0.0545 0.3345 0.4000; 0.6462 0.2282 0.3968; 0.1276 0.6814 0.3950; 0.4604 0.0234 0.3773; 0.9884 0.0445 0.3594; 0.4423 0.5508 0.3512; 0.8335 0.6409 0.3490; 0.2443 0.3241 0.3275; 0.7138 0.0203 0.3198; 0.3074 0.9120 0.3162; 0.7869 0.3678 0.3141; 0.1203 0.7093 0.2967; 0.6489 0.7297 0.2786; 0.1012 0.2327 0.2704; 0.4951 0.3236 0.2682; 0.8968 0.0187 0.2479; 0.3797 0.6967 0.2385; 0.9700 0.5882 0.2376; 0.4450 0.0496 0.2349; 0.7665 0.4065 0.2064; 0.2983 0.4018 0.1952; 0.7637 0.9093 0.1920; 0.1434 0.0059 0.1893", "Hf": "0.0001 0.9355 0.7839; 0.4804 0.9758 0.7809; 0.0142 0.4028 0.7805; 0.4912 0.4923 0.7776; 0.6809 0.6219 0.7046; 0.6648 0.1106 0.7028; 0.1614 0.1602 0.6986; 0.1467 0.6505 0.6958; 0.3408 0.3029 0.6231; 0.3283 0.7938 0.6214; 0.8199 0.8480 0.6189; 0.8059 0.3385 0.6159; 0.9997 0.9887 0.5429; 0.9875 0.4798 0.5409; 0.4799 0.5332 0.5381; 0.4668 0.0229 0.5348; 0.6599 0.6739 0.4621; 0.6477 0.1651 0.4602; 0.1393 0.2188 0.4575; 0.1263 0.7089 0.4543; 0.3199 0.3595 0.3816; 0.3076 0.8499 0.3795; 0.7992 0.9037 0.3769; 0.7859 0.3947 0.3735; 0.9791 0.0450 0.3012; 0.9705 0.5325 0.2986; 0.4573 0.5886 0.2959; 0.4465 0.0794 0.2934; 0.6504 0.7284 0.2224; 0.6111 0.2212 0.2169; 0.1211 0.2609 0.2155; 0.0957 0.7812 0.2131"}}, "notes_on_the_results": {"doubts": ["By formal charges, the crystal's polarisation and any moved ions leave over 11 μC/cm² on each face. So its energy and stress include those of the field and the changed polarisation throughout it, and aren't its faces' own."]}, "run_times": ["a crystal's r²SCAN+rVV10 relaxation in VASP, with steps from PET-MAD (12 atoms): 430 s on 8 vCPUs (AMD EPYC).", "a search of the faces with the learned potential PET-MAD, 2 runs (96 atoms): 299 to 500 s each on 16 vCPUs (Intel Xeon).", "a film's r²SCAN+rVV10 relaxation in VASP, with steps from PET-MAD, 9 runs (96 atoms): 817 to 6,434 s each on 32 vCPUs (AMD EPYC, Intel Xeon).", "relaxations with the learned potential PET-MAD (96 atoms): 76 s on 8 vCPUs (AMD EPYC).", "a film's single points in VASP, in r²SCAN+rVV10, r²SCAN, PBEsol and the LDA, with Bader's charges by critic2 (96 atoms): 2,719 s on 32 vCPUs (Intel Xeon).", "a film's one-shot HSE06 single point in VASP, after one in r²SCAN+rVV10 (96 atoms): 1,902 s on 32 vCPUs (Intel Xeon).", "a crystal's single points in VASP, in r²SCAN+rVV10, r²SCAN, PBEsol and the LDA, with Bader's charges by critic2, 2 runs (12 atoms): 207 to 257 s each on 8 vCPUs (AMD EPYC).", "a crystal's one-shot HSE06 single point in VASP, after one in r²SCAN+rVV10, 3 runs (12 atoms): 124 to 188 s each on 8 vCPUs (AMD EPYC).", "a crystal's r²SCAN+rVV10 relaxation in VASP, with steps from PET-MAD (12 atoms): 473 s on 16 vCPUs (AMD EPYC).", "a crystal's single points in VASP, in r²SCAN+rVV10, r²SCAN, PBEsol and the LDA, with Bader's charges by critic2 (12 atoms): 176 s on 16 vCPUs (AMD EPYC)."]}